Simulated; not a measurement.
{"formula": "PtVTe2", "space_group": "P2_1/c", "property": "electric field gradients and quadrupole couplings", "method": {"name": "r²SCAN+rVV10", "program": "dft", "known_error": "These runs use the DFT code's usual PAW data, as the ground state did."}, "notes": ["The gradients are for atoms at rest. Vzz is the tensor's principal value of largest size. A coupling is the size of eQVzz/h, for the isotope's tabulated quadrupole moment Q (Stone, IAEA, INDC(NDS)-0833, 2021). A site's number counts its element's sites in the structure's order.", "Spin–orbit coupling is left out, which can move the gradients at and beside Pt and Te. In our tests it moved some heavy elements' by next to nothing, and Bi's in Bi₂Se₃ by over half.", "We haven't compared a gradient at Pt with measurement, so the known error doesn't cover it.", "The gradients are those of the magnetic state, whose order, uneven filling of the orbitals or slight distortion can give a site a gradient or an asymmetry that the structure's symmetry forbids. Where it makes a site's atoms differ, the largest is given. An NQR line leaves out the hyperfine field of that order, which would split it.", "The remaining notes are on the crystal's structure and ground state.", "r²SCAN+rVV10 can give a metal moments that are too large, or that the real one lacks, and can choose the wrong order."], "caution": "Some of these results are doubtful; see the notes after them.", "structure": {"cell": {"a": 8.288, "b": 6.38, "c": 7.918, "beta": 114.88}, "sites": [["Pt", "4e", 0.119, 0.1525, 0.0541], ["V", "4e", 0.0345, 0.529, 0.8206], ["Te", "4e", 0.221, 0.7255, 0.1571], ["Te", "4e", 0.3289, 0.2276, 0.4039]], "relaxed_in": "r²SCAN+rVV10", "starting_structure": "a guess, made by putting other elements into a known structure and scaling its cell"}, "values": {"sites": {"Pt": {"Vzz_1e21_V_per_m2": 13.7, "asymmetry": 0.37, "Vzz_axis": "at 80° to its shortest bond (to Te)"}, "V": {"Vzz_1e21_V_per_m2": 1.82, "asymmetry": 1.0, "isotope": "51V", "quadrupole_coupling_size_MHz": 2.29, "highest_NQR_line_MHz": 0.438}, "Te1": {"Vzz_1e21_V_per_m2": 30.0, "asymmetry": 0.33}, "Te2": {"Vzz_1e21_V_per_m2": 19.1, "asymmetry": 0.92}}}, "ground_state": {"method": "r²SCAN+rVV10", "program": "dft", "energy_above_hull_meV_per_atom": 155, "magnetic_order": "antiferromagnetic"}, "notes_on_the_results": {"notes": ["By Löwdin's projections in the DFT code, Pt's d orbitals hold 9.03 electrons, and dxy + dx²−y² − (dxz + dyz)/2 − dz² is −0.08, with z along the axis of Vzz. These counts move charge from anions to cations, so they compare only between sites with like neighbours, and to about 0.03 electron. A positive imbalance makes Vzz more positive, but uneven p orbitals, which aren't counted, often outweigh it.", "The gradient at Pt is what is left of large parts that cancel.", "At V, Te1 and Te2, a coarser mesh of k-points may change the gradient by up to a quarter, or by 0.04 × 10²¹ V/m² where it is small.", "Where the asymmetry is near 1, Vzz's sign and axis say little."]}, "run_times": {"this_property": ["r²SCAN+rVV10 single point with electric field gradients (16 atoms, 560 k-points, spin-polarised): 10 min on 16 vCPUs (Intel Xeon).", "r²SCAN+rVV10 single point with electric field gradients on a coarser k-mesh as a check (16 atoms, 240 k-points, spin-polarised): 90 s on 16 vCPUs (Intel Xeon).", "r²SCAN+rVV10 single point (16 atoms, 256 k-points, spin-polarised): 3.9 min on 16 vCPUs (Intel Xeon).", "Together these used 4.1 vCPU-hours."]}}